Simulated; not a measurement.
{"formula": "CrTaNbO6", "space_group": "P4_2nm", "property": "magnetic ground state among collinear orders", "method": {"name": "r²SCAN+U (U = 1 eV on Cr)", "program": "dft", "known_error": "On oxides and halides with a U in our tests, it told rightly whether a magnet has a net moment or is an antiferromagnet in 158 of 184, missed measured ordered moments by 0.3 μB on average, and gave an order to 10 of 11 that really have none. Its competing phases and elements may have used any of our builds. Put on one zero, their energies agreed within 0.13 meV per atom in nine of ten, but about one magnetic run in fifty ended in another state."}, "notes": ["The moments are spins alone, and a site's is that within a sphere whose radius is about 0.4 of its atom's shortest bond. That holds only a third to three quarters of a 4d or 5d ion's spin.", "The values with spin–orbit coupling rest on a further run, with no atom moved and the spins started along c. All the others leave it out."], "caution": "Some of these results are doubtful; see the notes after them.", "structure": {"cell": {"a": 4.692, "c": 9.154}, "sites": [["Cr", "2a", 0, 0, 0], ["Ta", "2a", 0, 0, 0.3391], ["Nb", "2a", 0, 0, 0.6646], ["O", "4c", 0.2031, 0.2031, 0.4954], ["O", "4c", 0.1969, 0.1969, 0.1686], ["O", "4c", 0.1995, 0.1995, 0.8368]], "relaxed_in": "r²SCAN+U (U = 1 eV on Cr)", "starting_structure": "a calculated one from the Alexandria database"}, "values": {"magnetic_order": "antiferromagnetic", "kind_of_order_is_decided_in_this_method": false, "net_moment_μB_per_formula_unit": 0.0, "site_moments_μB": {"Cr": [2.52, -2.52, 2.49, -2.49], "Ta": [0.07, -0.07], "Nb": [0.37, -0.37]}, "with_spin_orbit": {"sizes_of_spin_moments_μB": {"Cr": 2.51, "Nb": 0.37}}, "without_it_on_the_same_k_points": {"sizes_of_spin_moments_μB": {"Cr": 2.51, "Nb": 0.37}}, "list_of_orders": [{"order": "parallel spins", "energy_meV_per_magnetic_atom": 0}, {"order": "the ground state's order (spins opposed in half of the Cr–Nb pairs at 3.09 Å and none at 3.64 Å)", "energy_meV_per_magnetic_atom": 0.5}, {"order": "spins opposed in all of the Cr–Nb pairs at 3.09 Å and none at 3.64 Å", "energy_meV_per_magnetic_atom": 2.4}, {"order": "spins opposed in none of the Cr–Nb pairs at 3.09 Å and half at 3.64 Å", "energy_meV_per_magnetic_atom": 3.9}]}, "ground_state": {"method": "r²SCAN+U", "program": "dft", "energy_above_hull_meV_per_atom": 16}, "notes_on_the_results": {"notes": ["The lowest orders lie so close that the rougher and the final runs rank them differently, so the kind of order isn't decided.", "By their coarse meshes of k-points, the list's energies can be several meV off.", "Spins are opposed in half of the Cr–Nb pairs at 3.07 Å and in none at 3.64 Å.", "This is the lowest state found from 17 collinear starts. The list's distances and energies, per Cr or Nb atom, are from rougher runs with fewer k-points, on the structure relaxed from parallel spins. With the two compared states relaxed and with the full k-points, this state lies 1.2 meV per Cr or Nb atom below parallel spins. The list leaves out further states, from +5.0 up.", "The electrons with a U may settle in several states, and this is the lowest that a search found in this cell.", "The ground state's band edges weren't searched for again with spin–orbit coupling, so its gap with that may be too wide.", "The crystal has moments on Nb, which has no U, and in our tests on such compounds so narrow a gap in r²SCAN+U was typically a seventh of HSE06's."]}}